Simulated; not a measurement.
{"subject": "Diffusion of Cl in place of Si, with one Si vacancy, along the coincidence interface of C54 TiSi2(001) with Ti-terminated TiN(111)", "series": ["Vacancies, alone or with a guest, diffusing along the coincidence interface of C54 TiSi2(001) with Ti-terminated TiN(111), in which the moving element changes", "Diffusion of Cl in place of Si, with one Si vacancy, along interfaces of TiSi2 (C54), in which the liner or cap changes"], "method": "Plane-wave PAW r²SCAN, at a cutoff of 510 eV, with no spin–orbit coupling, zero-point energy, tunnelling or entropy. The periodic cell has 259 sites and one defect, 12.6 Å from its images. Its size is fixed, as are the atoms at its second interface, 13.0 Å away through the TiSi2 and 9.7 Å on the other side. The perfect crystal's cell has 96 sites, and meshes that are about as dense. A learned potential proposed the defect's forms and the hops between them, some of several atoms at once, from 4.5 Å into the TiSi2, where heights are negative, to 1.0 Å beyond the interface. The guest wasn't tried on the sites of the TiN or inside that, where it may lie lower. An optimiser of ours then relaxed on r²SCAN's forces the forms that might be lowest, and the forms and saddles of the lowest routes, aiming at 0.03 eV/Å, on 4 k-points and with a Gaussian smearing of 0.25 eV. Those runs had no spin. It passed by those of the host's hops that the potential, corrected by the case's DFT results, put about 0.3 eV or more under their route's top. Hops in which atoms pass from site to site in a ring round the cell, or that take an antisite about half its width from the rest of the defect, were left out. Each relaxed hop was traced from end to end, in steps that move no atom by more than about 1 Å, so a short one may have no points but its ends and its top. No frequencies were calculated. Each energy is a single point on 19 k-points, with a search for lower electronic states, extrapolated from a smearing of 0.15 eV. There the program solves a few k-points and interpolates to the rest, and the search's trials take a coarser mesh. The other methods are such single points on r²SCAN's deciding structures, on 19 k-points, scaled to their own volume of TiSi2: PBEsol (480 eV, lengths × 0.996) and RPBE (480 eV, lengths × 1.0114). Lengths, charges and moments are r²SCAN's. A route is a chain of hops that carries Cl on without end, at least partly along the named direction, and its migration barrier is its highest point over that defect's lowest form. A guest and its vacancy or extra atom travel together, within about half the cell's width, so routes on which they part are left out. Of the host's atoms only Si was sent from site to site, so forms and routes with antisites weren't sought, though any that turned up count. They could raise or lower the barrier. Each migration barrier counts from the lowest state in its own cell, so where the interface binds the mover it can have a higher one than the crystal and still carry more.", "known_errors": "In random cases without a gap, a second search, twice as hard and on another potential, changed the easiest direction's value by 0.03 eV on average (2% of the mean value), and by over 0.1 eV in 4 of 32, and the other direction's by 0.02 eV on average (1% of the mean value), and by over 0.1 eV in 3 of 32. In tests, mostly of metals' grain boundaries, a new search in a cell of about twice the area changed the easiest direction's value by 0.15 eV on average (8% of the mean value), and by over 0.1 eV in 7 of 12, and the other direction's by 0.13 eV on average (6% of the mean value), and by over 0.1 eV in 3 of 11. One ordered boundary or interface at 0 K isn't a real one, which is more disordered and has many routes. ", "lab_check": "This sort missed its lab check, of activation energies along wires' interfaces. Differences between liners or caps were off by 0.39 eV, or 128% of their measured size. Real liners and caps are often amorphous, and ours are crystals.", "clean_interface": {"method": "r²SCAN", "surface_cells_of_wire_and_partner": [7, 19], "angle_between_their_shortest_lattice_vectors_deg": 4.2, "wire_strain_percent": 0, "partner_principal_strains_percent": [-3.1, -3.6], "wire_thickness_A": 13.0, "partner_thickness_A": 9.7, "wire_atoms_in_a_full_layer": 21, "wire_atoms_added_at_the_interface": 0, "wires_outer_layers": [{"atoms": 21, "spacing_from_the_partners_first_layer_A": 2.31}], "pairs_across_the_interface": {"Si-N": {"shortest_A": 3.43}, "Si-Ti": {"shortest_A": 2.47, "within_3.25_A": {"pairs_per_nm2": 26.2, "mean_A": 2.76}}, "Ti-N": {"shortest_A": 3.65}, "Ti-Ti": {"shortest_A": 2.58, "within_3.84_A": {"pairs_per_nm2": 21.8, "mean_A": 3.21}}}, "work_of_separation_J_m2": 3.96, "work_of_parting_one_layer_within_the_wire_J_m2": 2.94, "doubts": ["Some of these results are doubtful; see the notes after them."], "found_by": "learned potentials' searches over translations and the number of the wire's formula units, with the lowest forms relaxed in r²SCAN. The orientation and termination were chosen, and the interface was kept sharp.", "notes_on_the_results": {"doubts": ["It has an electronic state 0.27 eV a cell below the one in which it was relaxed."]}}, "doubts": ["Some of these results are doubtful; see the notes after them."], "in_the_perfect_crystal": [{"defect": "Cl in place of Si, with one Si vacancy", "searched": {"PET-MAD": {"starts": 48, "forms": 19, "paths": 69}, "r²SCAN": {"forms": 6, "paths": 5, "further_tops_looked_at": 7}}, "forms": [{"form": "A", "Cl": {"neighbours_A": {"Ti": [2.47, 2.54, 2.6, 2.71, 2.78], "Si": [2.78, 2.87, 2.88, 2.99, 3.13]}, "next_atom_beyond_those_A": 3.19, "Voronoi_volume_A3": 16.4, "from_the_nearest_Si_site_A": 0.13, "Bader_charge_e": -0.83}, "emptiest_Si_site_before_it_was_emptied": {"neighbours_A": {"Si": [2.52, 2.52, 2.67, 2.79, 2.79, 3.19, 3.19, 3.19, 3.19], "Ti": [2.55, 2.55, 2.74, 2.74, 2.78]}, "next_atom_beyond_those_A": 4.18, "Voronoi_volume_A3": 13.9}, "nearest_atom_to_that_site_now_A": 2.4, "Cl_to_that_A": 2.4, "over_the_lowest_form_eV": {"r²SCAN": 0.0}}, {"form": "B", "Cl": {"neighbours_A": {"Ti": [2.35, 2.54, 2.58, 2.64], "Si": [2.73, 2.96, 2.98]}, "next_atom_beyond_those_A": 3.06, "Voronoi_volume_A3": 16.5, "from_the_nearest_Si_site_A": 0.39, "Bader_charge_e": -0.84}, "emptiest_Si_site_before_it_was_emptied": {"neighbours_A": {"Si": [2.52, 2.52, 2.67, 2.79, 2.79, 3.19, 3.19, 3.19, 3.19], "Ti": [2.55, 2.55, 2.74, 2.74, 2.78]}, "next_atom_beyond_those_A": 4.18, "Voronoi_volume_A3": 13.9}, "nearest_atom_to_that_site_now_A": 2.4, "Cl_to_that_A": 2.4, "over_the_lowest_form_eV": {"r²SCAN": 0.29}}, {"form": "C", "Cl": {"neighbours_A": {"Ti": [2.5, 2.5, 2.62, 2.62, 2.73], "Si": [2.8, 2.83, 2.83, 2.93, 2.93, 3.22, 3.22, 3.24, 3.24]}, "next_atom_beyond_those_A": 4.17, "Voronoi_volume_A3": 14.8, "from_the_nearest_Si_site_A": 0.02, "Bader_charge_e": -0.83}, "emptiest_Si_site_before_it_was_emptied": {"neighbours_A": {"Si": [2.52, 2.52, 2.67, 2.79, 2.79, 3.19, 3.19, 3.19, 3.19], "Ti": [2.55, 2.55, 2.74, 2.74, 2.78]}, "next_atom_beyond_those_A": 4.18, "Voronoi_volume_A3": 13.9}, "nearest_atom_to_that_site_now_A": 2.43, "Cl_to_that_A": 5.47, "over_the_lowest_form_eV": {"r²SCAN": 0.81}}, {"form": "D", "Cl": {"neighbours_A": {"Ti": [2.49, 2.51, 2.63, 2.68, 2.76], "Si": [2.78, 2.8, 2.83, 2.94, 2.94, 3.21, 3.23, 3.24, 3.25]}, "next_atom_beyond_those_A": 4.14, "Voronoi_volume_A3": 15.0, "from_the_nearest_Si_site_A": 0.04, "Bader_charge_e": -0.83}, "emptiest_Si_site_before_it_was_emptied": {"neighbours_A": {"Si": [2.52, 2.52, 2.67, 2.79, 2.79, 3.19, 3.19, 3.19, 3.19], "Ti": [2.55, 2.55, 2.74, 2.74, 2.78]}, "next_atom_beyond_those_A": 4.18, "Voronoi_volume_A3": 13.9}, "nearest_atom_to_that_site_now_A": 2.51, "Cl_to_that_A": 4.72, "over_the_lowest_form_eV": {"r²SCAN": 0.88}}], "main_hops": [{"hop": 1, "between_forms": ["B", "B"], "atoms_that_move_A": [["Cl", 2.01]], "Cl_at_the_top": {"neighbours_A": {"Ti": [2.25, 2.4, 2.4], "Si": [2.77, 2.77]}, "next_atom_beyond_those_A": 3.21, "Voronoi_volume_A3": 17.9, "Bader_charge_e": -0.82}, "top_over_its_two_ends_eV": {"r²SCAN": [0.45, 0.45]}, "top_over_the_lowest_form_eV": {"r²SCAN": 0.74}}, {"hop": 2, "between_forms": ["one that isn't listed", "D"], "atoms_that_move_A": [["Si", 2.5]], "Si_at_the_top": {"neighbours_A": {"Si": [2.31, 2.44], "Ti": [2.5, 2.51, 2.58, 2.66]}, "next_atom_beyond_those_A": 3.16, "Voronoi_volume_A3": 16.5, "Bader_charge_e": -0.75}, "top_over_the_lowest_form_eV": {"r²SCAN": 1.05}}, {"hop": 3, "between_forms": ["C", "D"], "atoms_that_move_A": [["Si", 2.56]], "Si_at_the_top": {"neighbours_A": {"Si": [2.29, 2.46], "Ti": [2.5, 2.51, 2.61, 2.69]}, "next_atom_beyond_those_A": 3.26, "Voronoi_volume_A3": 16.6, "Bader_charge_e": -0.69}, "top_over_its_two_ends_eV": {"r²SCAN": [0.34, 0.28]}, "top_over_the_lowest_form_eV": {"r²SCAN": 1.16}}], "lowest_route_in_any_direction": {"hops_in_a_repeat": 18, "repeat_A": 4.78, "highest_hop": 3, "migration_barrier_eV": {"r²SCAN": 1.16, "PBEsol": 1.19, "RPBE": 1.13}}}], "at_the_interface": [{"defect": "Cl in place of Si, with one Si vacancy", "searched": {"PET-MAD": {"starts": 292, "forms": 297, "paths": 387}, "r²SCAN": {"forms": 55, "paths": 21, "further_tops_looked_at": 21}}, "forms": [{"form": "A", "Cl": {"height_A": -1.34, "neighbours_A": {"Ti": [2.39, 2.4, 2.41, 2.42, 2.5]}, "next_atom_beyond_those_A": 2.77, "Voronoi_volume_A3": 14.7, "from_the_nearest_Si_site_A": 0.13, "moment_muB": -0.0}, "emptiest_Si_site_before_it_was_emptied": {"height_A": -1.43, "neighbours_A": {"Si": [2.4, 2.63, 2.66, 2.87, 3.03, 3.08], "Ti": [2.43, 2.48, 2.7, 2.73, 2.75]}, "next_atom_beyond_those_A": 3.74, "Voronoi_volume_A3": 14.0}, "nearest_atom_to_that_site_now_A": 1.88, "Cl_to_that_A": 5.37, "host_atoms_well_off_their_sites": 3, "over_the_lowest_form_eV": {"r²SCAN": 0.0}}, {"form": "B", "Cl": {"height_A": -1.29, "neighbours_A": {"Ti": [2.39, 2.44, 2.49, 2.5, 2.57], "Si": [2.75, 2.97, 3.0]}, "next_atom_beyond_those_A": 3.08, "Voronoi_volume_A3": 14.8, "from_the_nearest_Si_site_A": 0.66, "moment_muB": -0.0}, "emptiest_Si_site_before_it_was_emptied": {"height_A": -3.39, "neighbours_A": {"Ti": [2.49, 2.53, 2.7, 2.77, 2.8], "Si": [2.5, 2.68, 2.77, 2.77, 2.79, 3.14, 3.16, 3.16, 3.18]}, "next_atom_beyond_those_A": 4.15, "Voronoi_volume_A3": 14.1}, "nearest_atom_to_that_site_now_A": 2.39, "Cl_to_that_A": 3.57, "host_atoms_well_off_their_sites": 3, "over_the_lowest_form_eV": {"r²SCAN": 1.94}}, {"form": "C", "Cl": {"height_A": -3.35, "neighbours_A": {"Ti": [2.42, 2.45, 2.58, 2.6, 2.89], "Si": [2.83, 2.88, 2.89, 2.94, 2.98]}, "next_atom_beyond_those_A": 3.18, "Voronoi_volume_A3": 15.1, "from_the_nearest_Si_site_A": 0.3, "moment_muB": -0.0}, "emptiest_Si_site_before_it_was_emptied": {"height_A": -1.17, "neighbours_A": {"Ti": [2.51, 2.55, 2.64, 2.86, 2.95, 2.97], "Si": [2.55, 2.65, 2.66, 2.89, 3.16]}, "next_atom_beyond_those_A": 3.3, "Voronoi_volume_A3": 14.9}, "nearest_atom_to_that_site_now_A": 2.29, "Cl_to_that_A": 2.93, "over_the_lowest_form_eV": {"r²SCAN": 2.09}}], "main_hops": [{"hop": 1, "between_forms": ["C", "B"], "atoms_that_move_A": [["Cl", 3.32]], "Cl_at_the_top": {"height_A": -2.34, "neighbours_A": {"Ti": [2.26, 2.33, 2.7], "Si": [2.68, 2.73]}, "next_atom_beyond_those_A": 3.19, "Voronoi_volume_A3": 18.3, "moment_muB": 0.0}, "top_over_its_two_ends_eV": {"r²SCAN": [1.2, 1.34]}, "top_over_the_lowest_form_eV": {"r²SCAN": 3.29}}], "lowest_route_along_[110]": {"hops_in_a_repeat": 33, "repeat_A": {"[110]": 2.32, "the normal to [110]": 12.4}, "highest_hop": 1, "migration_barrier_eV": {"r²SCAN": 3.29, "PBEsol": 3.4, "RPBE": 2.97}}, "lowest_route_along_the_normal_to_[110]": {"hops_in_a_repeat": 33, "repeat_A": {"[110]": 2.32, "the normal to [110]": 12.4}, "highest_hop": 1, "migration_barrier_eV": {"r²SCAN": 3.29, "PBEsol": 3.4, "RPBE": 2.97}}}], "result": {"in the perfect crystal": {"migration_barrier_eV": {"r²SCAN": 1.16, "PBEsol": 1.19, "RPBE": 1.13}}, "along [110]": {"migration_barrier_eV": {"r²SCAN": 3.29, "PBEsol": 3.4, "RPBE": 2.97}}, "along the normal to [110]": {"migration_barrier_eV": {"r²SCAN": 3.29, "PBEsol": 3.4, "RPBE": 2.97}}, "segregation_energy_eV_negative_if_bound": {"r²SCAN": -2.65, "PBEsol": -2.54, "RPBE": -2.37}, "easiest_top_over_the_lowest_state_in_the_perfect_crystal_eV": {"r²SCAN": 0.63, "PBEsol": 0.86, "RPBE": 0.6}, "easiest_direction_less_the_perfect_crystal_eV": {"r²SCAN": 2.13, "PBEsol": 2.21, "RPBE": 1.84}, "agreement": "The methods agree on the sign. In r²SCAN, PBEsol and RPBE the migration barrier is higher along the interface. They span 0.37 eV, or 17% of the largest.", "with_the_segregation_energy_counted": {"about": "That difference plus the segregation energy is the change in the activation energy of the flux that this defect carries, while it's dilute and in equilibrium with the perfect crystal. A strongly bound one soon fills its sites, and then gains less. Another defect may carry more.", "easiest_direction_less_the_perfect_crystal_eV": {"r²SCAN": -0.52, "PBEsol": -0.33, "RPBE": -0.52}, "agreement": "The methods agree on the sign. In r²SCAN, PBEsol and RPBE that flux has a lower activation energy along the interface. They span 0.19 eV, or 37% of the largest."}, "log10_rates": {"about": "The common logarithm of (kT/h) exp(−E/kT), per second, with that migration barrier as E. The prefactor is assumed, and entropies and correlation are left out, so it may be off by a few powers of ten. It's for a defect that is already there.", "at_100_C": {"easiest direction": {"r²SCAN": -31.5, "PBEsol": -33.0, "RPBE": -27.2, "spread": 5.8}, "perfect crystal": {"r²SCAN": -2.8, "PBEsol": -3.2, "RPBE": -2.4, "spread": 0.8}}, "at_400_C": {"easiest direction": {"r²SCAN": -11.5, "PBEsol": -12.3, "RPBE": -9.1, "spread": 3.2}, "perfect crystal": {"r²SCAN": 4.5, "PBEsol": 4.2, "RPBE": 4.7, "spread": 0.5}}}}, "structures": {"of": "Cl in place of Si, with one Si vacancy, at the interface, relaxed in r²SCAN", "cell_A": [[11.873, 4.1324, 0.0], [2.3153, 12.3972, 0.0], [-0.4881, -0.3071, 22.7451]], "interface_at_z_A": 11.37, "symbols": "Ti Ti Ti Ti Ti Ti Ti N N N N N N N N N N N N N N N N N N N Ti Ti Ti Ti Ti Ti Ti Ti Ti Ti Ti Ti Ti Ti Ti Ti Ti Ti Ti Si Si Si Si Si Si Si Si Si Si Si Si Si Si Ti Ti Ti Ti Ti Ti Ti Ti Ti Ti Ti Ti Ti Ti Ti Ti Ti Ti Ti Ti Ti Ti Ti Ti Ti Ti Ti Ti Ti Ti Ti Ti Ti Ti Ti Ti Ti Ti Ti Ti Ti Ti Ti Ti Ti Ti Ti Ti Ti Ti Ti Ti Ti Ti N N N N N N N N N N N N N N N N N N N Ti Ti Ti Ti Ti Ti Ti Ti Ti Ti Ti Ti Ti Ti Ti Ti Ti Ti Ti N N N N N N N N N N N N N N N N N N N Ti Ti Ti Ti Ti Ti Ti Ti Ti Ti Ti Ti Ti Ti Ti Ti Ti Ti Ti Si Si Si Si Si Si Si Si Si Si Si Si Si Si Si Si Si Si Si Si Si Si Si Si Si Si Si Si Si Si Si Si Si Si Si Si Si Si Si Si Si Si Si Si Si Si Si Si Si Si Si Si Si Si Si Si Si Si Si Si Si Si Si Si Si Si Si Si Cl", "lowest_form_A": [[10.78, 3.99, 22.34], [1.28, 3.96, 22.32], [6.07, 3.89, 22.26], [3.9, 8.21, 22.34], [8.49, 8.15, 22.32], [6.21, 12.27, 22.3], [10.92, 12.4, 22.26], [5.99, 2.88, 18.67], [3.14, 3.07, 18.7], [6.67, 12.86, 18.7], [7.94, 10.29, 18.73], [1.49, 0.72, 18.71], [5.06, 10.46, 18.77], [6.32, 7.89, 18.76], [10.49, 5.06, 18.76], [2.17, 10.71, 18.74], [3.45, 8.09, 18.72], [4.68, 5.48, 18.72], [11.15, 15.07, 18.68], [12.44, 12.46, 18.71], [1.85, 5.72, 18.75], [9.55, 12.66, 18.68], [10.83, 10.04, 18.68], [12.1, 7.46, 18.77], [9.22, 7.67, 18.74], [7.62, 5.27, 18.7], [6.11, 4.57, 19.76], [3.23, 4.67, 19.95], [4.56, 2.11, 19.88], [8.08, 11.99, 19.93], [1.66, 2.39, 19.91], [5.14, 12.14, 19.87], [6.49, 9.55, 20.03], [10.57, 6.72, 20.02], [0.03, -0.02, 19.91], [3.5, 9.74, 19.92], [4.81, 7.1, 19.93], [8.97, 4.28, 19.94], [12.47, 14.15, 19.89], [1.94, 7.45, 19.95], [9.67, 14.33, 19.91], [10.93, 11.7, 19.77], [12.23, 9.16, 19.92], [9.32, 9.36, 19.87], [7.72, 6.92, 19.89], [1.66, 9.38, 22.08], [3.86, 11.01, 22.12], [1.2, 1.2, 22.13], [3.49, 2.71, 22.09], [8.49, 13.6, 22.07], [10.8, 15.09, 22.11], [3.76, 5.58, 22.23], [6.18, 6.66, 22.09], [8.52, 5.52, 22.1], [10.83, 6.71, 22.5], [6.18, 9.6, 22.48], [8.54, 10.79, 22.1], [10.83, 9.56, 22.09], [1.32, 6.6, 22.24], [12.55, 14.65, 1.52], [0.7, 2.21, 1.71], [5.42, 2.25, 1.53], [3.04, 6.37, 1.68], [7.8, 6.38, 1.62], [5.38, 10.53, 1.71], [10.17, 10.51, 1.6], [3.04, 10.5, 3.76], [3.07, 2.24, 3.77], [10.13, 14.64, 3.75], [5.43, 6.35, 3.81], [10.16, 6.38, 3.81], [7.78, 10.52, 3.83], [12.55, 10.53, 3.74], [1.84, 8.44, 5.81], [4.18, 12.57, 5.96], [8.96, 12.58, 5.9], [4.24, 4.3, 5.94], [9.01, 4.28, 5.94], [6.59, 8.42, 5.98], [11.35, 8.44, 5.84], [4.22, 8.46, 8.12], [6.56, 12.59, 8.06], [11.36, 12.53, 8.06], [6.65, 4.26, 8.12], [11.41, 4.37, 8.03], [8.94, 8.44, 8.12], [1.83, 4.27, 8.03], [2.64, 6.14, 10.08], [5.32, 10.52, 10.17], [10.34, 10.4, 10.08], [5.66, 2.46, 10.13], [13.68, 14.88, 10.05], [7.59, 5.81, 10.17], [0.4, 2.59, 10.07], [12.54, 14.12, 12.53], [9.67, 14.33, 12.52], [10.95, 11.74, 12.53], [12.23, 9.11, 12.42], [8.07, 11.92, 12.36], [9.34, 9.34, 12.58], [10.58, 6.7, 12.51], [5.18, 12.14, 12.62], [6.43, 9.54, 12.56], [7.72, 6.99, 12.55], [8.99, 4.34, 12.55], [3.57, 9.82, 12.62], [4.83, 7.1, 12.47], [6.17, 4.51, 12.56], [1.98, 7.41, 12.54], [3.27, 4.77, 12.54], [4.47, 2.14, 12.55], [1.64, 2.34, 12.5], [-0.02, 0.02, 12.51], [11.06, 13.4, 13.71], [8.18, 13.59, 13.7], [9.43, 11.02, 13.69], [10.74, 8.38, 13.7], [6.58, 11.21, 13.72], [7.83, 8.62, 13.75], [9.1, 6.01, 13.73], [3.66, 11.46, 13.76], [4.94, 8.8, 13.72], [6.22, 6.22, 13.71], [7.5, 3.59, 13.74], [2.06, 9.06, 13.72], [3.34, 6.44, 13.73], [4.62, 3.82, 13.72], [12.34, 10.77, 13.68], [1.73, 4.04, 13.68], [2.99, 1.42, 13.74], [0.12, 1.66, 13.72], [12.68, 15.79, 13.72], [11.17, 15.06, 14.95], [5.99, 2.89, 14.93], [9.56, 12.66, 14.91], [10.84, 10.06, 14.92], [6.69, 12.87, 14.94], [7.94, 10.28, 14.95], [9.22, 7.67, 14.96], [1.48, 0.7, 14.96], [5.06, 10.48, 14.98], [6.32, 7.88, 14.96], [7.61, 5.28, 14.94], [2.18, 10.72, 14.96], [3.45, 8.1, 14.97], [4.73, 5.49, 14.94], [12.45, 12.46, 14.94], [1.83, 5.7, 14.92], [3.1, 3.1, 14.95], [12.1, 7.46, 14.92], [10.48, 5.06, 14.95], [9.68, 14.33, 16.2], [4.49, 2.15, 16.2], [8.06, 11.94, 16.21], [9.33, 9.33, 16.22], [5.19, 12.16, 16.23], [6.45, 9.54, 16.24], [7.73, 6.94, 16.23], [-0.01, -0.01, 16.24], [3.57, 9.76, 16.24], [4.83, 7.16, 16.23], [6.1, 4.55, 16.2], [12.56, 14.12, 16.22], [1.95, 7.37, 16.21], [3.21, 4.77, 16.21], [10.94, 11.72, 16.2], [12.22, 9.11, 16.21], [1.6, 2.38, 16.22], [10.61, 6.72, 16.22], [8.99, 4.34, 16.22], [7.49, 3.61, 17.46], [4.59, 3.82, 17.47], [8.19, 13.6, 17.47], [9.44, 10.98, 17.46], [2.98, 1.43, 17.49], [6.56, 11.2, 17.52], [7.82, 8.6, 17.52], [0.11, 1.66, 17.52], [3.68, 11.44, 17.5], [4.95, 8.83, 17.54], [6.21, 6.22, 17.48], [12.68, 15.79, 17.51], [2.06, 9.04, 17.5], [3.34, 6.42, 17.5], [11.06, 13.39, 17.47], [12.33, 10.78, 17.47], [1.72, 4.05, 17.51], [10.73, 8.39, 17.5], [9.1, 6.0, 17.51], [3.02, 9.09, 1.62], [3.06, 11.88, 1.61], [5.34, 13.26, 1.6], [3.07, 3.65, 1.63], [10.11, 13.26, 1.57], [7.85, 3.65, 1.59], [5.36, 4.99, 1.61], [5.48, 7.76, 1.71], [10.12, 5.03, 1.67], [10.17, 7.78, 1.72], [7.79, 9.12, 1.72], [7.83, 11.86, 1.66], [12.49, 9.11, 1.66], [12.6, 11.9, 1.59], [3.11, 7.76, 3.77], [5.39, 9.1, 3.82], [5.44, 11.94, 3.81], [7.72, 13.26, 3.75], [10.17, 11.94, 3.72], [12.48, 13.28, 3.7], [5.48, 3.62, 3.76], [7.75, 4.96, 3.79], [10.22, 3.64, 3.74], [0.66, 0.81, 3.79], [7.82, 7.76, 3.83], [10.11, 9.15, 3.78], [0.72, 3.64, 3.77], [3.04, 4.97, 3.79], [4.18, 7.05, 5.94], [4.22, 9.84, 5.94], [6.51, 11.19, 5.93], [4.32, 1.58, 5.93], [11.34, 11.29, 5.78], [11.38, 13.97, 5.9], [6.6, 2.9, 5.93], [6.66, 5.66, 5.95], [13.67, 15.34, 5.85], [11.42, 5.69, 5.88], [8.93, 7.02, 5.96], [8.99, 9.83, 5.96], [1.83, 2.91, 5.9], [1.87, 5.67, 5.88], [4.21, 5.72, 8.09], [6.5, 6.98, 8.12], [6.62, 9.89, 8.08], [11.1, 9.96, 7.73], [1.84, 7.07, 7.9], [9.07, 13.91, 8.07], [11.47, 15.23, 8.13], [1.84, 9.8, 7.82], [4.08, 11.17, 8.1], [9.03, 5.67, 8.11], [11.2, 7.03, 7.88], [1.87, 1.63, 8.1], [4.19, 2.89, 8.1], [4.96, 5.13, 10.4], [5.98, 7.96, 10.32], [7.87, 9.8, 10.38], [8.89, 11.22, 8.12], [12.53, 12.36, 10.44], [9.78, 12.9, 10.34], [8.29, 3.17, 10.38], [3.46, 8.49, 10.55], [3.82, 12.68, 10.37], [10.24, 5.01, 10.36], [9.46, 7.73, 10.49], [6.35, 12.92, 10.55], [3.06, 3.35, 10.37], [12.39, 9.11, 10.03]], "top_of_the_easiest_route_A": [[10.78, 3.99, 22.34], [1.28, 3.96, 22.32], [6.07, 3.89, 22.26], [3.9, 8.21, 22.34], [8.49, 8.15, 22.32], [6.21, 12.27, 22.3], [10.92, 12.4, 22.26], [5.99, 2.88, 18.67], [3.14, 3.07, 18.7], [6.67, 12.86, 18.7], [7.94, 10.29, 18.73], [1.49, 0.72, 18.71], [5.06, 10.46, 18.77], [6.32, 7.89, 18.76], [10.49, 5.06, 18.76], [2.17, 10.71, 18.74], [3.45, 8.09, 18.72], [4.68, 5.48, 18.72], [11.15, 15.07, 18.68], [12.44, 12.46, 18.71], [1.85, 5.72, 18.75], [9.55, 12.66, 18.68], [10.83, 10.04, 18.68], [12.1, 7.46, 18.77], [9.22, 7.67, 18.74], [7.62, 5.27, 18.7], [6.11, 4.57, 19.76], [3.23, 4.67, 19.95], [4.56, 2.11, 19.88], [8.08, 11.99, 19.93], [1.66, 2.39, 19.91], [5.14, 12.14, 19.87], [6.49, 9.55, 20.03], [10.57, 6.72, 20.02], [0.03, -0.02, 19.91], [3.5, 9.74, 19.92], [4.81, 7.1, 19.93], [8.97, 4.28, 19.94], [12.47, 14.15, 19.89], [1.94, 7.45, 19.95], [9.67, 14.33, 19.91], [10.93, 11.7, 19.77], [12.23, 9.16, 19.92], [9.32, 9.36, 19.87], [7.72, 6.92, 19.89], [1.66, 9.38, 22.08], [3.86, 11.01, 22.12], [1.2, 1.2, 22.13], [3.49, 2.71, 22.09], [8.49, 13.6, 22.07], [10.8, 15.09, 22.11], [3.76, 5.58, 22.23], [6.18, 6.66, 22.09], [8.52, 5.52, 22.1], [10.83, 6.71, 22.5], [6.18, 9.6, 22.48], [8.54, 10.79, 22.1], [10.83, 9.56, 22.09], [1.32, 6.6, 22.24], [12.59, 14.69, 1.53], [0.75, 2.29, 1.72], [5.46, 2.31, 1.52], [3.09, 6.44, 1.68], [7.84, 6.43, 1.63], [5.43, 10.59, 1.7], [10.22, 10.57, 1.6], [3.13, 10.57, 3.74], [3.13, 2.32, 3.74], [10.21, 14.72, 3.72], [5.5, 6.42, 3.81], [10.26, 6.44, 3.83], [7.88, 10.59, 3.8], [12.63, 10.6, 3.78], [1.95, 8.55, 5.91], [4.36, 12.72, 5.92], [9.08, 12.69, 5.86], [4.36, 4.43, 5.92], [9.15, 4.38, 5.98], [6.71, 8.52, 5.94], [11.46, 8.55, 5.92], [4.61, 8.6, 7.97], [6.7, 12.72, 7.95], [11.37, 12.72, 8.09], [6.64, 4.45, 8.17], [11.53, 4.48, 8.13], [9.16, 8.59, 8.11], [2.03, 4.39, 8.03], [3.12, 6.82, 10.06], [5.68, 10.71, 10.08], [10.32, 10.64, 10.12], [5.63, 2.37, 10.11], [12.83, 14.86, 10.05], [7.99, 6.49, 10.23], [0.71, 2.38, 10.14], [12.52, 14.06, 12.62], [9.66, 14.39, 12.53], [10.88, 11.73, 12.62], [12.09, 9.05, 12.48], [8.06, 11.91, 12.38], [9.32, 9.28, 12.56], [10.58, 6.67, 12.5], [5.14, 12.12, 12.5], [6.44, 9.48, 12.51], [7.7, 6.94, 12.71], [9.01, 4.34, 12.55], [3.56, 9.76, 12.4], [4.82, 7.07, 12.49], [6.17, 4.51, 12.56], [1.91, 7.32, 12.53], [3.24, 4.78, 12.49], [4.43, 2.14, 12.53], [1.63, 2.36, 12.59], [-0.08, -0.01, 12.5], [11.02, 13.39, 13.75], [8.16, 13.59, 13.68], [9.4, 10.98, 13.72], [10.68, 8.34, 13.75], [6.55, 11.19, 13.67], [7.81, 8.61, 13.77], [9.1, 5.99, 13.78], [3.64, 11.39, 13.67], [4.92, 8.79, 13.67], [6.19, 6.19, 13.75], [7.5, 3.6, 13.77], [2.07, 9.01, 13.67], [3.32, 6.42, 13.72], [4.59, 3.82, 13.69], [12.3, 10.74, 13.7], [1.7, 4.04, 13.67], [2.98, 1.39, 13.72], [0.1, 1.63, 13.73], [12.67, 15.76, 13.74], [11.17, 15.05, 14.96], [5.96, 2.87, 14.92], [9.54, 12.66, 14.93], [10.82, 10.04, 14.94], [6.66, 12.86, 14.91], [7.92, 10.26, 14.94], [9.21, 7.66, 14.99], [1.48, 0.66, 14.93], [5.04, 10.46, 14.9], [6.3, 7.87, 14.97], [7.58, 5.26, 14.98], [2.19, 10.68, 14.93], [3.43, 8.09, 14.91], [4.71, 5.47, 14.94], [12.43, 12.43, 14.95], [1.81, 5.67, 14.93], [3.09, 3.08, 14.94], [12.09, 7.43, 14.94], [10.48, 5.04, 14.96], [9.66, 14.32, 16.2], [4.47, 2.13, 16.2], [8.04, 11.93, 16.21], [9.31, 9.32, 16.23], [5.18, 12.14, 16.21], [6.43, 9.54, 16.23], [7.71, 6.94, 16.25], [-0.01, -0.03, 16.23], [3.56, 9.75, 16.21], [4.81, 7.15, 16.23], [6.08, 4.54, 16.22], [12.56, 14.11, 16.22], [1.95, 7.36, 16.21], [3.2, 4.75, 16.21], [10.93, 11.71, 16.21], [12.2, 9.1, 16.22], [1.6, 2.36, 16.22], [10.6, 6.71, 16.24], [8.99, 4.33, 16.23], [7.49, 3.6, 17.47], [4.59, 3.82, 17.47], [8.18, 13.6, 17.48], [9.43, 10.98, 17.46], [2.98, 1.42, 17.48], [6.55, 11.2, 17.5], [7.81, 8.6, 17.53], [0.11, 1.65, 17.52], [3.68, 11.43, 17.49], [4.94, 8.83, 17.52], [6.2, 6.22, 17.49], [12.68, 15.78, 17.51], [2.06, 9.04, 17.49], [3.33, 6.42, 17.5], [11.06, 13.39, 17.47], [12.33, 10.78, 17.48], [1.72, 4.04, 17.52], [10.72, 8.38, 17.51], [9.1, 5.99, 17.52], [3.07, 9.14, 1.63], [3.1, 11.95, 1.61], [5.39, 13.33, 1.59], [3.12, 3.74, 1.63], [10.15, 13.3, 1.59], [7.9, 3.71, 1.58], [5.4, 5.06, 1.61], [5.52, 7.82, 1.7], [10.17, 5.1, 1.69], [10.21, 7.83, 1.72], [7.84, 9.17, 1.72], [7.88, 11.92, 1.64], [12.54, 9.18, 1.69], [12.65, 11.95, 1.59], [3.15, 7.84, 3.79], [5.48, 9.19, 3.81], [5.53, 12.01, 3.78], [7.81, 13.34, 3.72], [10.3, 11.98, 3.75], [12.59, 13.34, 3.74], [5.55, 3.7, 3.73], [7.85, 5.03, 3.81], [10.28, 3.69, 3.74], [0.74, 0.91, 3.8], [7.92, 7.82, 3.82], [10.23, 9.21, 3.79], [0.79, 3.73, 3.8], [3.07, 5.07, 3.82], [4.28, 7.16, 5.92], [4.32, 9.96, 5.9], [6.66, 11.29, 5.89], [4.42, 1.72, 5.85], [11.49, 11.28, 5.96], [11.36, 13.97, 5.79], [6.69, 3.05, 5.9], [6.79, 5.79, 5.96], [13.95, 15.68, 5.74], [11.55, 5.86, 5.96], [9.04, 7.13, 5.98], [9.12, 9.91, 5.9], [1.96, 3.03, 5.91], [1.99, 5.85, 5.94], [4.34, 5.88, 8.06], [6.75, 7.14, 8.14], [6.88, 9.99, 8.01], [9.13, 11.29, 7.95], [11.61, 9.98, 8.04], [9.08, 14.07, 7.98], [11.08, 15.53, 8.32], [1.12, 10.44, 7.48], [4.39, 11.32, 8.01], [9.18, 5.85, 8.13], [11.45, 7.23, 8.08], [2.06, 1.69, 8.08], [4.32, 3.05, 8.05], [5.16, 5.27, 10.37], [5.65, 8.06, 10.29], [7.94, 9.35, 10.33], [7.96, 12.03, 9.89], [12.9, 9.36, 10.15], [12.37, 12.26, 10.57], [10.12, 13.22, 10.38], [7.83, 3.8, 10.42], [3.44, 11.99, 10.27], [10.28, 5.12, 10.38], [10.38, 8.04, 10.34], [5.73, 13.35, 10.31], [3.1, 3.43, 10.32], [2.63, 8.86, 9.04]]}, "notes_on_the_results": {"doubts": ["For Cl in place of Si, with one Si vacancy, at the interface: in r²SCAN and RPBE, the cell without the defect is magnetic, which may be an artefact.", "For Cl in place of Si, with one Si vacancy, at the interface: the final single point at its lowest form is magnetic, which lowers it by 0.14 eV in r²SCAN, and it wasn't relaxed in that state.", "For Cl in place of Si, with one Si vacancy, at the interface: the final single point at its highest point along [110] is magnetic, which lowers it by 0.25 eV in r²SCAN and 0.06 eV in RPBE, and it wasn't relaxed in that state.", "For Cl in place of Si, with one Si vacancy, at the interface: the final single point at its highest point along the normal to [110] is magnetic, which lowers it by 0.25 eV in r²SCAN and 0.06 eV in RPBE, and it wasn't relaxed in that state.", "At the interface a lone Si vacancy's lowest form has antisites in r²SCAN. Those weren't sought systematically beside the guest, so the pair may be only metastable, and its values don't compare with that vacancy's."]}, "run_times": ["search for forms and paths on the learned potential PET-MAD (258 atoms): 7,617 s on 16 vCPUs (AMD EPYC).", "r²SCAN relaxations of forms, paths and saddles in the DFT code, 25 runs (258 atoms): 26 to 294 s each on one H100.", "force constants on the learned potential PET-MAD, from which DFT's optimiser starts, 19 runs (258 atoms): 75 to 717 s each on 8 vCPUs (AMD EPYC, Intel Xeon).", "search for forms and paths on the learned potential PET-MAD, 16 runs (95 to 258 atoms): 2 to 4,769 s each on 8 vCPUs (AMD EPYC, Intel Xeon).", "r²SCAN single point, with a search for lower electronic states, in the DFT code, 4 runs (258 atoms): 141 to 200 s each on one H100.", "PBEsol stresses of the perfect crystal, for its lattice, in the DFT code (6 atoms): 76 s on 16 vCPUs (AMD EPYC).", "PBEsol single point, with a search for lower electronic states, in the DFT code, 2 runs (258 atoms): 112 to 137 s each on one H100.", "RPBE stresses of the perfect crystal, for its lattice, in the DFT code (6 atoms): 59 s on 16 vCPUs (AMD EPYC).", "RPBE single point, with a search for lower electronic states, in the DFT code, 2 runs (258 atoms): 105 to 115 s each on one H100.", "r²SCAN single point, with a search for lower electronic states, in the DFT code (259 atoms): 137 s on one H200.", "PBEsol single point, with a search for lower electronic states, in the DFT code (259 atoms): 158 s on one H200.", "RPBE single point, with a search for lower electronic states, in the DFT code (259 atoms): 99 s on one H200.", "r²SCAN relaxations of forms, paths and saddles in the DFT code, 11 runs (95 atoms): 139 to 771 s each on 8 vCPUs (AMD EPYC 9755).", "r²SCAN single point, with a search for lower electronic states, in the DFT code, 8 runs (95 to 96 atoms): 461 to 802 s each on 8 vCPUs (AMD EPYC, AMD EPYC 9755).", "PBEsol single point, with a search for lower electronic states, in the DFT code, 3 runs (95 to 96 atoms): 241 to 358 s each on 8 vCPUs (AMD EPYC, AMD EPYC 9755).", "RPBE single point, with a search for lower electronic states, in the DFT code, 3 runs (95 to 96 atoms): 206 to 413 s each on 8 vCPUs (AMD EPYC, AMD EPYC 9755)."]}